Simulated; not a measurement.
{"material": "amorphous Al₀.₈Dy₀.₂O₁.₅ on Ge", "family": "amorphous insulators on silicon, germanium and other cubic channels", "design": {"channel": "Ge", "host": "Al", "guest": "Dy", "share": 0.2, "nitrogen": 0}, "what": "one periodic stack of amorphous Al₀.₈Dy₀.₂O₁.₅ and Ge(001), with two interfaces", "formula": "Al45Dy11Ge88O100", "method": "A stack is periodic, with two abrupt interfaces on Ge(001), and has no native oxide, interlayer, hydrogen or fixed charge. The insulator has just enough extra anions to take the electrons of the faces' cut bonds. The insulator was melted and quenched between the faces by the learned potential PET-MAD, with every mass set to 25 u, under restraints that keep the channel whole, its back bonds free of anions, the anions apart and the film unpolarised. Then r²SCAN relaxed it for up to about eight steps at one k-point, with the channel's inner planes held, and lined up the two sides by the potentials at their atoms. The insulator's edges are medians over 6 cells of the glass alone, which PET-MAD quenched and r²SCAN relaxed. They are from PBE0 with 1/ε∞ of exact exchange, in one snapshot of PET-MAD's zero-point and 300 K vibrations. The channel's edges are HSE06's at r²SCAN's lattice, with the valence edge raised as spin–orbit coupling raises r²SCAN's. The code is our DFT code, but for the channel's lattice and spin–orbit shift and the glass's ε∞, which are VASP's.", "check_against_measurements": {"summary": "This method failed its check, against internal photoemission from one group on 12 channels and photoemission from seven groups on silicon. Between channels, a change in the insulator's conduction edge over the channel's valence edge was 0.68 eV off (root mean square), where 0.5 was allowed and predicting no change gives 0.70. A change of insulator was 0.69 eV off for electrons, against 0.64, and 0.87 for holes, against 0.92. Without silica, both were about twice as far off as predicting no change. Against internal photoemission, the conduction edges of insulators other than silica lay 0.5 eV too low on silicon, on average, and 0.5 eV too high on germanium. Barriers for holes were 0.7 eV too high on average, and Al₂O₃'s and HfO₂'s on silicon 0.9 to 2.3 eV too high. Nine of the alloy channels weren't compared, SiGe among them. The channel's gap, which the barrier for electrons subtracts, is unchecked, as are the density, the permittivity and the bonds.", "properties": {}}, "known_limit": "Where our DFT code holds a lanthanide's 4f shell in the core, it uses pslibrary's PAW files with an added f projector. That projector was set by agreement with VASP, so a repeat in VASP isn't wholly independent.", "caveats": ["The potential feels no long-range field, and it sets where the ions near the interface end up, and so the interface's dipole. Melting eight pairs again in r²SCAN moved their mean barriers by up to 0.7 eV, and the standard errors leave that out.", "A stack has a gap if r²SCAN gives it over 0.3 eV at its one k-point. The others are averaged in, and the mean is unsound if they are the majority.", "The learned potential treated Dy as Y. DFT has Dy with its 4f shell in the core, so the edges leave out any 4f levels.", "By our own rule, a cell is partly crystallised if its cations' strongest Bragg peak is over half a perfect crystal's. Glassy ones have 0.15 to 0.4 of it, and some lie between.", "The hybrid's gaps of these glasses can miss those of real films by about 2 eV either way. Silica's is 9.9 eV against a measured 8.9 (Afanas'ev and Stesmans, 2000)."], "against_photoemission": "This very pair wasn't compared. In the check's Al₂O₃ on Ge, the insulator's conduction edge over the channel's valence edge is 0.58 eV above one group's measured value, and the barrier for holes is 0.48 eV above what follows from that group's gap of the insulator. This design may miss by another amount.", "this_stack": {"electron_barrier_ev": 2.814, "hole_barrier_ev": 3.389, "r2scan_gap_at_one_k_point_ev": 0.038}, "mean_of_all_stacks": {"electron_barrier_ev": 2.745, "hole_barrier_ev": 3.46, "percent_with_a_gap": 80.0}, "partly_crystallised": false, "strongest_bragg_peak_of_the_cations": 0.242, "mean_atom_of_the_channel_faces": {"bonds_to_insulator_anions": 2.062, "bonds_to_insulator_cations": 0.0, "bonds_along_the_face": 0.0, "share_with_under_four_bonds": 0.062}, "largest_force_left_ev_angstrom": 0.112, "quench_ps": 14.1, "structure_from_learned_potential": {"lattice_angstrom": [[11.361, 0.0, 0.0], [0.0, 11.361, 0.0], [0.0, 0.0, 30.903]], "sites_fractional": [["Ge", 0.0135, 0.0229, 0.4568], ["Ge", 0.2401, 0.2183, 0.4624], ["Ge", 0.9915, 0.5174, 0.4598], ["Ge", 0.2049, 0.732, 0.4674], ["Ge", 0.5202, 0.986, 0.4518], ["Ge", 0.7276, 0.1955, 0.4678], ["Ge", 0.5044, 0.5109, 0.4602], ["Ge", 0.7337, 0.7111, 0.4667], ["Ge", 0.126, 0.3744, 0.4203], ["Ge", 0.3788, 0.1151, 0.4136], ["Ge", 0.1212, 0.8755, 0.4146], ["Ge", 0.3615, 0.6291, 0.4182], ["Ge", 0.624, 0.3596, 0.4209], ["Ge", 0.8707, 0.1256, 0.4122], ["Ge", 0.6421, 0.8554, 0.4121], ["Ge", 0.868, 0.6254, 0.4111], ["Ge", 0.9994, 0.2558, 0.3698], ["Ge", 0.2501, 0.9948, 0.3681], ["Ge", 0.9967, 0.7522, 0.368], ["Ge", 0.2479, 0.4973, 0.3705], ["Ge", 0.4987, 0.2496, 0.3696], ["Ge", 0.7527, 0.995, 0.3671], ["Ge", 0.4954, 0.7468, 0.3694], ["Ge", 0.7442, 0.4902, 0.3699], ["Ge", 0.125, 0.125, 0.3217], ["Ge", 0.375, 0.375, 0.3217], ["Ge", 0.125, 0.625, 0.3217], ["Ge", 0.375, 0.875, 0.3217], ["Ge", 0.625, 0.125, 0.3217], ["Ge", 0.875, 0.375, 0.3217], ["Ge", 0.625, 0.625, 0.3217], ["Ge", 0.875, 0.875, 0.3217], ["Ge", 0.0, 0.0, 0.2757], ["Ge", 0.25, 0.25, 0.2757], ["Ge", 0.0, 0.5, 0.2757], ["Ge", 0.25, 0.75, 0.2757], ["Ge", 0.5, 0.0, 0.2757], ["Ge", 0.75, 0.25, 0.2757], ["Ge", 0.5, 0.5, 0.2757], ["Ge", 0.75, 0.75, 0.2757], ["Ge", 0.125, 0.375, 0.2298], ["Ge", 0.375, 0.125, 0.2298], ["Ge", 0.125, 0.875, 0.2298], ["Ge", 0.375, 0.625, 0.2298], ["Ge", 0.625, 0.375, 0.2298], ["Ge", 0.875, 0.125, 0.2298], ["Ge", 0.625, 0.875, 0.2298], ["Ge", 0.875, 0.625, 0.2298], ["Ge", 0.0, 0.25, 0.1838], ["Ge", 0.25, 0.0, 0.1838], ["Ge", 0.0, 0.75, 0.1838], ["Ge", 0.25, 0.5, 0.1838], ["Ge", 0.5, 0.25, 0.1838], ["Ge", 0.75, 0.0, 0.1838], ["Ge", 0.5, 0.75, 0.1838], ["Ge", 0.75, 0.5, 0.1838], ["Ge", 0.125, 0.125, 0.1379], ["Ge", 0.375, 0.375, 0.1379], ["Ge", 0.125, 0.625, 0.1379], ["Ge", 0.375, 0.875, 0.1379], ["Ge", 0.625, 0.125, 0.1379], ["Ge", 0.875, 0.375, 0.1379], ["Ge", 0.625, 0.625, 0.1379], ["Ge", 0.875, 0.875, 0.1379], ["Ge", 0.0064, 0.0008, 0.0922], ["Ge", 0.2468, 0.2554, 0.091], ["Ge", 0.0003, 0.5036, 0.0917], ["Ge", 0.2521, 0.7407, 0.0919], ["Ge", 0.4938, 0.0129, 0.0942], ["Ge", 0.755, 0.2441, 0.0895], ["Ge", 0.4971, 0.4978, 0.0879], ["Ge", 0.7414, 0.7576, 0.0929], ["Ge", 0.1584, 0.4162, 0.0469], ["Ge", 0.3917, 0.1481, 0.0457], ["Ge", 0.1298, 0.8702, 0.0483], ["Ge", 0.352, 0.6059, 0.0401], ["Ge", 0.6196, 0.3579, 0.0411], ["Ge", 0.9091, 0.1432, 0.0447], ["Ge", 0.6307, 0.9029, 0.0504], ["Ge", 0.8667, 0.6323, 0.0494], ["Ge", 0.0221, 0.3089, 0.9974], ["Ge", 0.2788, 0.9885, 0.0095], ["Ge", 0.9726, 0.7762, 0.0051], ["Ge", 0.3327, 0.5039, 0.9542], ["Ge", 0.5094, 0.2568, 0.9723], ["Ge", 0.7861, 0.0044, 0.0048], ["Ge", 0.4823, 0.78, 0.0145], ["Ge", 0.7724, 0.4773, 0.0049], ["O", 0.4931, 0.3817, 0.5816], ["O", 0.1478, 0.638, 0.8822], ["O", 0.4933, 0.4674, 0.6953], ["O", 0.9021, 0.0955, 0.8942], ["Dy", 0.7017, 0.7829, 0.7559], ["Al", 0.0355, 0.6698, 0.5498], ["O", 0.9318, 0.9853, 0.6456], ["O", 0.0692, 0.7407, 0.7702], ["O", 0.0625, 0.4368, 0.641], ["O", 0.7077, 0.6222, 0.615], ["O", 0.9494, 0.5666, 0.5781], ["O", 0.3006, 0.8253, 0.5993], ["Dy", 0.2597, 0.2213, 0.926], ["Dy", 0.1131, 0.9289, 0.6056], ["O", 0.657, 0.1155, 0.8791], ["Dy", 0.6021, 0.1086, 0.7608], ["Al", 0.9236, 0.9515, 0.8811], ["O", 0.1984, 0.0464, 0.9642], ["O", 0.9222, 0.9379, 0.4876], ["O", 0.6375, 0.6425, 0.7068], ["O", 0.4341, 0.6818, 0.5543], ["O", 0.9881, 0.3812, 0.7177], ["Al", 0.4353, 0.9734, 0.9274], ["O", 0.6439, 0.6857, 0.8988], ["Al", 0.9489, 0.3207, 0.6586], ["O", 0.3027, 0.2486, 0.5132], ["O", 0.0482, 0.8782, 0.905], ["O", 0.585, 0.3075, 0.9184], ["O", 0.7819, 0.1783, 0.6125], ["Al", 0.6615, 0.7183, 0.6556], ["O", 0.3942, 0.8958, 0.9779], ["O", 0.6897, 0.9612, 0.8077], ["O", 0.2538, 0.4048, 0.6949], ["O", 0.2002, 0.9584, 0.6712], ["O", 0.4447, 0.8738, 0.4785], ["Al", 0.2188, 0.6582, 0.754], ["Al", 0.9817, 0.6791, 0.72], ["O", 0.8512, 0.9139, 0.7441], ["O", 0.3224, 0.3407, 0.7832], ["O", 0.3065, 0.9735, 0.893], ["O", 0.2382, 0.1204, 0.8122], ["O", 0.1175, 0.5954, 0.7156], ["Al", 0.9134, 0.1022, 0.6088], ["Al", 0.131, 0.1305, 0.7695], ["Al", 0.3, 0.9856, 0.8341], ["O", 0.1021, 0.9797, 0.7588], ["O", 0.7966, 0.1459, 0.7756], ["Al", 0.5445, 0.2218, 0.8706], ["O", 0.7277, 0.0959, 0.9643], ["O", 0.575, 0.1591, 0.5678], ["O", 0.3482, 0.591, 0.6334], ["O", 0.6308, 0.3002, 0.7367], ["O", 0.5968, 0.7037, 0.9889], ["Dy", 0.125, 0.1998, 0.5586], ["O", 0.4551, 0.0079, 0.65], ["O", 0.5798, 0.2537, 0.8169], ["O", 0.8075, 0.3886, 0.7778], ["O", 0.7941, 0.75, 0.5157], ["O", 0.7252, 0.7093, 0.8222], ["Al", 0.731, 0.1882, 0.6651], ["Al", 0.6281, 0.2871, 0.5896], ["O", 0.5807, 0.5058, 0.78], ["O", 0.5427, 0.9132, 0.7307], ["Al", 0.148, 0.5004, 0.8477], ["O", 0.4201, 0.2254, 0.7052], ["Dy", 0.2964, 0.1142, 0.6594], ["O", 0.2761, 0.8111, 0.7427], ["O", 0.9054, 0.6817, 0.8789], ["O", 0.418, 0.9604, 0.8006], ["Al", 0.584, 0.9441, 0.6764], ["Al", 0.2495, 0.7127, 0.847], ["O", 0.8766, 0.4685, 0.4919], ["Al", 0.4253, 0.8501, 0.761], ["O", 0.6913, 0.4662, 0.8544], ["O", 0.1651, 0.6103, 0.5743], ["O", 0.0175, 0.2095, 0.6284], ["O", 0.2317, 0.0816, 0.5965], ["O", 0.1973, 0.1836, 0.7231], ["O", 0.5429, 0.8113, 0.6431], ["O", 0.6188, 0.605, 0.486], ["O", 0.6229, 0.0709, 0.4876], ["Dy", 0.5844, 0.5466, 0.5602], ["O", 0.8915, 0.6262, 0.6741], ["Al", 0.4367, 0.8926, 0.6125], ["Al", 0.4034, 0.8221, 0.5296], ["Al", 0.6522, 0.9663, 0.8642], ["O", 0.1959, 0.8594, 0.832], ["O", 0.1292, 0.1197, 0.8867], ["Al", 0.1069, 0.455, 0.6938], ["O", 0.3726, 0.3421, 0.9676], ["O", 0.494, 0.9245, 0.5602], ["O", 0.3525, 0.6008, 0.7299], ["Al", 0.0686, 0.8722, 0.798], ["Al", 0.3011, 0.2944, 0.7317], ["O", 0.8497, 0.2364, 0.6974], ["O", 0.1206, 0.1235, 0.4837], ["O", 0.4375, 0.4618, 0.5082], ["O", 0.6625, 0.0727, 0.6925], ["Al", 0.7665, 0.7438, 0.8755], ["O", 0.7527, 0.959, 0.5603], ["Al", 0.649, 0.3689, 0.7893], ["O", 0.0297, 0.6914, 0.9632], ["O", 0.2326, 0.3783, 0.5757], ["O", 0.9476, 0.9415, 0.8244], ["O", 0.2218, 0.5946, 0.8082], ["Dy", 0.7847, 0.4876, 0.7106], ["O", 0.0795, 0.2913, 0.9449], ["O", 0.7375, 0.8416, 0.6784], ["Al", 0.8689, 0.8833, 0.5367], ["O", 0.8602, 0.6322, 0.7545], ["O", 0.0749, 0.6371, 0.4914], ["Dy", 0.0027, 0.2625, 0.8717], ["Al", 0.0978, 0.4599, 0.5856], ["Al", 0.5348, 0.3214, 0.6934], ["O", 0.8893, 0.387, 0.9882], ["O", 0.0033, 0.4538, 0.8442], ["Al", 0.5098, 0.5863, 0.738], ["Al", 0.3674, 0.3635, 0.5472], ["Al", 0.7728, 0.1555, 0.9149], ["O", 0.3913, 0.2156, 0.8695], ["O", 0.2049, 0.3571, 0.8637], ["Al", 0.8357, 0.0041, 0.789], ["O", 0.8212, 0.3006, 0.9041], ["O", 0.0128, 0.2135, 0.7898], ["Al", 0.3528, 0.5198, 0.6804], ["Al", 0.3058, 0.6688, 0.589], ["O", 0.8319, 0.4216, 0.6464], ["O", 0.9923, 0.8105, 0.5633], ["O", 0.0185, 0.8167, 0.6945], ["O", 0.7123, 0.5061, 0.9504], ["Al", 0.0322, 0.7137, 0.9084], ["O", 0.9996, 0.0498, 0.566], ["O", 0.6186, 0.2888, 0.6489], ["Al", 0.6199, 0.0263, 0.549], ["O", 0.8151, 0.2306, 0.5113], ["O", 0.4457, 0.1254, 0.9463], ["O", 0.7223, 0.3989, 0.5632], ["Al", 0.8576, 0.368, 0.5352], ["O", 0.2498, 0.7936, 0.5161], ["Al", 0.1512, 0.8854, 0.7155], ["Al", 0.1587, 0.9888, 0.9129], ["Al", 0.5981, 0.6164, 0.9442], ["Dy", 0.5448, 0.6251, 0.8395], ["Dy", 0.8539, 0.5478, 0.8194], ["Al", 0.2944, 0.2639, 0.8289], ["Al", 0.7086, 0.4035, 0.9055], ["Al", 0.8549, 0.5615, 0.6226], ["O", 0.8763, 0.8875, 0.9823], ["O", 0.5383, 0.9166, 0.8944], ["O", 0.0046, 0.3564, 0.5549], ["O", 0.5079, 0.721, 0.7746], ["O", 0.3912, 0.7081, 0.8608], ["O", 0.7809, 0.8936, 0.8861], ["Al", 0.8828, 0.9, 0.6871], ["O", 0.4723, 0.5392, 0.9326], ["Al", 0.894, 0.2636, 0.7539]]}, "structure_after_r2scan": {"lattice_angstrom": [[11.361, 0.0, 0.0], [0.0, 11.361, 0.0], [0.0, 0.0, 30.903]], "sites_fractional": [["Ge", 0.0145, 0.0217, 0.4537], ["Ge", 0.2384, 0.217, 0.4617], ["Ge", 0.9909, 0.5175, 0.4583], ["Ge", 0.2043, 0.7299, 0.4654], ["Ge", 0.5159, 0.9886, 0.4525], ["Ge", 0.7296, 0.1943, 0.4669], ["Ge", 0.5066, 0.5124, 0.4599], ["Ge", 0.7327, 0.7192, 0.4685], ["Ge", 0.126, 0.3741, 0.42], ["Ge", 0.3787, 0.1185, 0.4131], ["Ge", 0.1234, 0.8743, 0.4129], ["Ge", 0.363, 0.6277, 0.4176], ["Ge", 0.625, 0.3616, 0.4207], ["Ge", 0.8702, 0.1253, 0.4106], ["Ge", 0.6377, 0.8576, 0.4126], ["Ge", 0.8664, 0.6302, 0.4117], ["Ge", 0.9997, 0.2562, 0.3693], ["Ge", 0.252, 0.9956, 0.3677], ["Ge", 0.9964, 0.7524, 0.3673], ["Ge", 0.248, 0.4966, 0.37], ["Ge", 0.5, 0.2512, 0.369], ["Ge", 0.7507, 0.9938, 0.367], ["Ge", 0.4949, 0.7476, 0.3691], ["Ge", 0.7458, 0.4921, 0.37], ["Ge", 0.125, 0.125, 0.3217], ["Ge", 0.375, 0.375, 0.3217], ["Ge", 0.125, 0.625, 0.3217], ["Ge", 0.375, 0.875, 0.3217], ["Ge", 0.625, 0.125, 0.3217], ["Ge", 0.875, 0.375, 0.3217], ["Ge", 0.625, 0.625, 0.3217], ["Ge", 0.875, 0.875, 0.3217], ["Ge", 0.0, 0.0, 0.2757], ["Ge", 0.25, 0.25, 0.2757], ["Ge", 0.0, 0.5, 0.2757], ["Ge", 0.25, 0.75, 0.2757], ["Ge", 0.5, 0.0, 0.2757], ["Ge", 0.75, 0.25, 0.2757], ["Ge", 0.5, 0.5, 0.2757], ["Ge", 0.75, 0.75, 0.2757], ["Ge", 0.125, 0.375, 0.2298], ["Ge", 0.375, 0.125, 0.2298], ["Ge", 0.125, 0.875, 0.2298], ["Ge", 0.375, 0.625, 0.2298], ["Ge", 0.625, 0.375, 0.2298], ["Ge", 0.875, 0.125, 0.2298], ["Ge", 0.625, 0.875, 0.2298], ["Ge", 0.875, 0.625, 0.2298], ["Ge", 0.0, 0.25, 0.1838], ["Ge", 0.25, 0.0, 0.1838], ["Ge", 0.0, 0.75, 0.1838], ["Ge", 0.25, 0.5, 0.1838], ["Ge", 0.5, 0.25, 0.1838], ["Ge", 0.75, 0.0, 0.1838], ["Ge", 0.5, 0.75, 0.1838], ["Ge", 0.75, 0.5, 0.1838], ["Ge", 0.125, 0.125, 0.1379], ["Ge", 0.375, 0.375, 0.1379], ["Ge", 0.125, 0.625, 0.1379], ["Ge", 0.375, 0.875, 0.1379], ["Ge", 0.625, 0.125, 0.1379], ["Ge", 0.875, 0.375, 0.1379], ["Ge", 0.625, 0.625, 0.1379], ["Ge", 0.875, 0.875, 0.1379], ["Ge", 0.0066, 0.0015, 0.092], ["Ge", 0.2486, 0.2544, 0.0905], ["Ge", 1.0, 0.5038, 0.0915], ["Ge", 0.2521, 0.7399, 0.0919], ["Ge", 0.496, 0.0109, 0.0932], ["Ge", 0.755, 0.2445, 0.0891], ["Ge", 0.496, 0.4967, 0.0874], ["Ge", 0.7413, 0.7565, 0.0927], ["Ge", 0.1592, 0.416, 0.0465], ["Ge", 0.389, 0.1426, 0.0434], ["Ge", 0.129, 0.869, 0.0477], ["Ge", 0.34, 0.5943, 0.0402], ["Ge", 0.6233, 0.3606, 0.0395], ["Ge", 0.9069, 0.142, 0.0435], ["Ge", 0.6289, 0.8974, 0.0482], ["Ge", 0.8678, 0.6337, 0.0481], ["Ge", 0.022, 0.3078, 0.9971], ["Ge", 0.2767, 0.9845, 0.0077], ["Ge", 0.9737, 0.7758, 0.0039], ["Ge", 0.341, 0.5021, 0.9491], ["Ge", 0.5059, 0.2495, 0.9732], ["Ge", 0.7859, 0.0008, 0.0038], ["Ge", 0.4732, 0.7735, 0.0145], ["Ge", 0.7759, 0.4782, 0.0039], ["O", 0.4926, 0.3824, 0.5804], ["O", 0.1479, 0.6364, 0.8808], ["O", 0.4901, 0.4674, 0.6939], ["O", 0.9004, 0.0938, 0.8924], ["Dy", 0.7021, 0.7789, 0.7552], ["Al", 0.0363, 0.668, 0.5485], ["O", 0.9167, 0.9865, 0.6405], ["O", 0.0725, 0.7535, 0.7619], ["O", 0.061, 0.4235, 0.6378], ["O", 0.7044, 0.6214, 0.6128], ["O", 0.9474, 0.5661, 0.5761], ["O", 0.3081, 0.8275, 0.5924], ["Dy", 0.2599, 0.2181, 0.925], ["Dy", 0.0986, 0.9295, 0.6091], ["O", 0.6565, 0.1122, 0.8769], ["Dy", 0.5977, 0.1052, 0.7601], ["Al", 0.9221, 0.9504, 0.8789], ["O", 0.1971, 0.0431, 0.9623], ["O", 0.921, 0.9334, 0.4827], ["O", 0.6395, 0.6371, 0.7059], ["O", 0.4319, 0.6772, 0.5514], ["O", 0.9809, 0.3837, 0.7157], ["Al", 0.4328, 0.9696, 0.9257], ["O", 0.6465, 0.6846, 0.8977], ["Al", 0.9408, 0.3139, 0.6519], ["O", 0.3026, 0.2422, 0.5121], ["O", 0.0468, 0.8774, 0.9024], ["O", 0.586, 0.2993, 0.9187], ["O", 0.7593, 0.1803, 0.6098], ["Al", 0.6591, 0.7128, 0.6551], ["O", 0.3893, 0.8916, 0.9759], ["O", 0.6888, 0.9586, 0.8057], ["O", 0.2493, 0.405, 0.6929], ["O", 0.2013, 0.9483, 0.6714], ["O", 0.4344, 0.8849, 0.4806], ["Al", 0.2177, 0.6574, 0.7511], ["Al", 0.9796, 0.6808, 0.7157], ["O", 0.8486, 0.9138, 0.7412], ["O", 0.3137, 0.34, 0.7815], ["O", 0.3046, 0.9708, 0.8908], ["O", 0.2369, 0.1189, 0.8096], ["O", 0.1156, 0.5957, 0.7115], ["Al", 0.8793, 0.0879, 0.5979], ["Al", 0.1289, 0.1305, 0.7672], ["Al", 0.2988, 0.9845, 0.8321], ["O", 0.0996, 0.9812, 0.7562], ["O", 0.7933, 0.1448, 0.7722], ["Al", 0.5428, 0.2184, 0.8698], ["O", 0.7266, 0.0899, 0.9626], ["O", 0.567, 0.165, 0.5614], ["O", 0.3418, 0.5946, 0.6331], ["O", 0.6293, 0.2971, 0.7352], ["O", 0.5805, 0.6914, 0.9874], ["Dy", 0.1119, 0.1943, 0.5573], ["O", 0.4579, 0.0047, 0.6479], ["O", 0.577, 0.2504, 0.8157], ["O", 0.8052, 0.3861, 0.7756], ["O", 0.7859, 0.7707, 0.5168], ["O", 0.7246, 0.7043, 0.8207], ["Al", 0.7232, 0.1885, 0.6646], ["Al", 0.629, 0.283, 0.5887], ["O", 0.5781, 0.5014, 0.7794], ["O", 0.5425, 0.9105, 0.7301], ["Al", 0.144, 0.499, 0.8465], ["O", 0.4161, 0.2243, 0.7046], ["Dy", 0.2968, 0.1048, 0.66], ["O", 0.2796, 0.809, 0.7417], ["O", 0.9075, 0.6804, 0.8762], ["O", 0.4187, 0.9607, 0.7992], ["Al", 0.5843, 0.9389, 0.6762], ["Al", 0.2452, 0.7119, 0.8442], ["O", 0.8714, 0.4717, 0.4888], ["Al", 0.4265, 0.8466, 0.7609], ["O", 0.6913, 0.4599, 0.8533], ["O", 0.1654, 0.606, 0.572], ["O", 0.9865, 0.2046, 0.6156], ["O", 0.2142, 0.082, 0.5987], ["O", 0.193, 0.1823, 0.7199], ["O", 0.5385, 0.8033, 0.6435], ["O", 0.6195, 0.6079, 0.4856], ["O", 0.63, 0.0667, 0.4862], ["Dy", 0.5817, 0.5437, 0.5599], ["O", 0.8904, 0.6229, 0.6711], ["Al", 0.4424, 0.8879, 0.6116], ["Al", 0.3971, 0.8239, 0.5315], ["Al", 0.6506, 0.963, 0.8623], ["O", 0.1925, 0.8588, 0.8293], ["O", 0.1293, 0.119, 0.8849], ["Al", 0.101, 0.4524, 0.6911], ["O", 0.3752, 0.3434, 0.9645], ["O", 0.5067, 0.9197, 0.5601], ["O", 0.3518, 0.5986, 0.7292], ["Al", 0.0662, 0.8756, 0.7958], ["Al", 0.2954, 0.2942, 0.7296], ["O", 0.8492, 0.2338, 0.6935], ["O", 0.1174, 0.1227, 0.4816], ["O", 0.4374, 0.4558, 0.5059], ["O", 0.6599, 0.07, 0.6913], ["Al", 0.7681, 0.7411, 0.8737], ["O", 0.7676, 0.9848, 0.562], ["Al", 0.6481, 0.3649, 0.7884], ["O", 0.0308, 0.6923, 0.9615], ["O", 0.2324, 0.3726, 0.5735], ["O", 0.9443, 0.9408, 0.8219], ["O", 0.2079, 0.5962, 0.8053], ["Dy", 0.7885, 0.484, 0.7088], ["O", 0.0793, 0.2882, 0.9443], ["O", 0.7328, 0.8397, 0.6761], ["Al", 0.8849, 0.9018, 0.5367], ["O", 0.8633, 0.6317, 0.7524], ["O", 0.0741, 0.6365, 0.4892], ["Dy", 0.0013, 0.2627, 0.8735], ["Al", 0.1004, 0.456, 0.583], ["Al", 0.5303, 0.3213, 0.6932], ["O", 0.8958, 0.3946, 0.9858], ["O", 0.9999, 0.4511, 0.844], ["Al", 0.5095, 0.5834, 0.7375], ["Al", 0.3682, 0.3575, 0.5461], ["Al", 0.7705, 0.1517, 0.9137], ["O", 0.3891, 0.2151, 0.8676], ["O", 0.2033, 0.3568, 0.8628], ["Al", 0.833, 0.0038, 0.7862], ["O", 0.8202, 0.297, 0.9042], ["O", 0.0108, 0.2133, 0.7864], ["Al", 0.3493, 0.5202, 0.6796], ["Al", 0.3054, 0.6667, 0.5869], ["O", 0.8274, 0.4201, 0.6429], ["O", 0.996, 0.8086, 0.5618], ["O", 0.0123, 0.8191, 0.6882], ["O", 0.7122, 0.5032, 0.9494], ["Al", 0.0322, 0.7131, 0.9067], ["O", 0.9873, 0.0338, 0.5596], ["O", 0.6103, 0.2885, 0.648], ["Al", 0.6219, 0.0301, 0.5486], ["O", 0.8219, 0.2308, 0.5091], ["O", 0.4432, 0.1213, 0.9441], ["O", 0.7211, 0.3972, 0.5603], ["Al", 0.8575, 0.3719, 0.5328], ["O", 0.2463, 0.7903, 0.5138], ["Al", 0.1465, 0.8764, 0.7159], ["Al", 0.1573, 0.9873, 0.9108], ["Al", 0.5977, 0.6114, 0.9417], ["Dy", 0.5448, 0.6194, 0.8392], ["Dy", 0.8513, 0.5428, 0.8175], ["Al", 0.2902, 0.2625, 0.8276], ["Al", 0.7067, 0.3988, 0.9052], ["Al", 0.8511, 0.5606, 0.62], ["O", 0.8766, 0.885, 0.9805], ["O", 0.5362, 0.914, 0.8924], ["O", 0.0087, 0.3624, 0.5483], ["O", 0.5109, 0.7176, 0.7733], ["O", 0.3882, 0.7062, 0.8553], ["O", 0.7801, 0.8912, 0.8837], ["Al", 0.8761, 0.9027, 0.6842], ["O", 0.477, 0.5327, 0.923], ["Al", 0.8925, 0.2621, 0.7512]]}, "definitions": "The barrier for holes is the channel's valence edge less the insulator's, and that for electrons is the insulator's conduction edge less the channel's. By our own rule, the glass's valence edge passes over one filled level for every 20 anions, which in oxides usually puts it 0.2 to 0.7 eV under the highest, and with nitrogen can put it further. Its conduction edge passes over up to as many empty levels that are spread over fewer than ten atoms.", "run_times": ["r²SCAN and HSE06 on the channel's crystal in our DFT code (8 atoms): 44 s on 16 vCPUs (Intel Xeon).", "melt, quench and vibrations of the glass with PET-MAD, 6 runs (115 atoms): 1,027 to 2,901 s each on 4 vCPUs (AMD EPYC, Intel Xeon).", "r²SCAN relaxation of the glass in our DFT code, 6 runs (115 atoms): 144 to 357 s each on 16 vCPUs (AMD EPYC, Intel Xeon).", "levels of the glass in our DFT code, once with HSE06 and twice with dielectric-dependent PBE0, 6 runs (115 atoms): 161 to 325 s each on 16 vCPUs (AMD EPYC, Intel Xeon).", "melt and quench of the insulator on the channel with PET-MAD, 10 runs (244 atoms): 864 to 1,401 s each on 16 vCPUs (AMD EPYC).", "r²SCAN relaxation of the stack in our DFT code, 10 runs (244 atoms): 256 to 697 s each on 16 vCPUs (AMD EPYC, Intel Xeon)."]}